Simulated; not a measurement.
{"formula": "CuBS2", "space_group": "I-42d", "property": "point defect", "of": {"defect": "Si on B's site"}, "method": {"name": "DD-RSH-CAM supercell at one k-point, with the atoms held where r²SCAN left them after a search in PBEsol, and corrected for its size", "program": "VASP 6.6.1, with our DFT code for the band gap and the permittivities, and pydefect 0.10.1 for the correction", "known_error": "Seventeen donors' levels were 0.19 eV from measured ones on average, but the six deeper than 0.1 eV were 0.4 off and the worst 1.7."}, "notes": ["Charges from +1 to −1 were calculated, in a supercell of 64 atoms whose images lie 10.0 Å apart. There, at one mean-value k-point, away from Γ, VASP relaxed nine defect structures with PBEsol, and then, with r²SCAN, the best at each charge that the defect held. A relaxation stops, often at its first step in the second functional, once it is predicted to gain under 4 meV more in the first or 8 meV in the second, and that gain is counted. One that runs out of steps may have up to 50 meV left. The size correction (after Kumagai and Oba) uses a static permittivity of 9.0 to 9.2 by axis.", "Only the nearest neighbours are listed, so longer bonds may be left out.", "The remaining notes are on the crystal's structure and ground state.", "r²SCAN puts Cu's and Ag's filled d levels too high, so such a compound's gap is typically 0.6 to 1.1 eV too narrow, and can close."], "values": {"host_band_gap_eV": 3.12, "stable_charges": [1, -1], "transition_levels": [{"charges": "+1/-1", "above_valence_band_eV": 2.7, "below_conduction_band_eV": 0.42}]}, "structure": {"cell": {"a": 4.988, "c": 9.042}, "sites": [["Cu", "4a", 0, 0, 0], ["B", "4b", 0, 0, 0.5], ["S", "8d", 0.303, 0.25, 0.125]], "relaxed_in": "r²SCAN", "starting_structure": "a calculated one from the Materials Project"}, "ground_state": {"method": "r²SCAN", "program": "our DFT code", "energy_above_hull_meV_per_atom": 0, "magnetic_order": "none"}, "notes_on_the_results": {"notes": ["VASP then ran DD-RSH-CAM on three of the defect's structures and on the perfect cell, with the atoms held. Those are the states that were stable in r²SCAN or might become so, and the hybrid hasn't tested any other charge. The valence-band top is the perfect cell's highest level, moved by r²SCAN's step from its k-point to the true top, and the gap of 3.1 eV is DD-RSH-CAM's by our DFT code. DD-RSH-CAM's share of exact exchange falls from 100% at short range to 13% at long range, which is the inverse of the crystal's electronic permittivity, and is half way between at 0.3 Å. In our tests DD-RSH-CAM gives Cu₂O its measured gap, but makes those of CuCl, CuBr and CuI 0.5 to 0.8 eV too wide.", "As the Fermi level rises through the gap, the defect's charge goes from +1 to −1. (+1/−1) lies 2.70 eV above the valence-band top and 0.42 eV below the conduction-band bottom. It takes more than one electron at once (negative U), and there the charge 0 lies 0.13 eV higher.", "Counting from the valence-band top, the study from r²SCAN's energies, in HSE06's gap of 2.8 eV, has (+1/−1) at 2.44 eV. That puts (+1/−1) 0.33 eV below HSE06's conduction-band bottom.", "At a charge of +1, it has 4 S at 2.13 Å, where B had 4 S at 1.95 Å. At a charge of −1, it has 3 S at 2.18 Å and 2 Cu at 2.37 to 2.47 Å, where B had 4 S at 1.95 Å, and lies 1.3 Å off the site."]}, "run_times": {"this_property": ["Our DFT code, r²SCAN DFPT permittivity and Born charges with their ground state (8 atoms, 128 k-points, 128-point k-mesh for the density and further k-points of its own for the field's response): 16 s on 4 vCPUs (AMD EPYC).", "Our DFT code, RPA@r²SCAN dielectric matrix at one q-point with its ground state (8 atoms, 9 k-points, 1,010 empty bands, 150 eV screening cutoff): 18 s on 16 vCPUs (AMD EPYC).", "Our DFT code, DD-RSH-CAM single point (8 atoms, 75 k-points): 14 s on 16 vCPUs (AMD EPYC).", "Our DFT code, DD-RSH-CAM's screened stand-in single point with band energies (8 atoms, 75 k-points, bands at 2 k-points): 26 s on 16 vCPUs (AMD EPYC).", "Our DFT code, r²SCAN single point (8 atoms, 75 k-points): 4 s on 4 vCPUs (AMD EPYC).", "Our DFT code, HSE06 single point with band energies (8 atoms, 75 k-points, bands at 2 k-points): 20 s on 16 vCPUs (AMD EPYC).", "Our DFT code, r²SCAN single point with band energies (8 atoms, 6×6×6 k-mesh, bands at 4 k-points): 6 s on 4 vCPUs (AMD EPYC).", "Our DFT code, r²SCAN DFPT Γ-point phonons, permittivity and Born charges with their ground state (8 atoms, 128 k-points, 128-point k-mesh for the density and further k-points of its own for the field's response): 12 s on 16 vCPUs (AMD EPYC).", "pydefect, finite-size charge corrections, 17 runs: 2 to 4 s each on 4 vCPUs (AMD EPYC), summing to 46 s.", "Its runs, timed or not, include those on the perfect crystal, and the semilocal search for the defect's structures."]}}